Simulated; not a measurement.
{"material": "amorphous Al₁O₁.₂₉N₀.₁₄ on Si", "family": "amorphous insulators on silicon, germanium and other cubic channels", "design": {"channel": "Si", "host": "Al", "guest": null, "share": 0.2, "nitrogen": 0.1}, "what": "one periodic stack of amorphous Al₁O₁.₂₉N₀.₁₄ and Si(001), with two interfaces", "formula": "Al58N10O88Si88", "method": "A stack is periodic, with two abrupt interfaces on Si(001), and has no native oxide, interlayer, hydrogen or fixed charge. The insulator has just enough extra anions to take the electrons of the faces' cut bonds. The insulator was melted and quenched between the faces by the learned potential PET-MAD, with every mass set to 25 u, under restraints that keep the channel whole, its back bonds free of anions, the anions apart and the film unpolarised. Then r²SCAN relaxed it for up to about eight steps at one k-point, with the channel's inner planes held, and lined up the two sides by the potentials at their atoms. The insulator's edges are medians over 6 cells of the glass alone, which PET-MAD quenched and r²SCAN relaxed. They are from PBE0 with 1/ε∞ of exact exchange, in one snapshot of PET-MAD's zero-point and 300 K vibrations. The channel's edges are HSE06's at r²SCAN's lattice, with the valence edge raised as spin–orbit coupling raises r²SCAN's. The code is our DFT code, but for the channel's lattice and spin–orbit shift and the glass's ε∞, which are VASP's.", "check_against_measurements": {"summary": "This method failed its check, against internal photoemission from one group on 12 channels and photoemission from seven groups on silicon. Between channels, a change in the insulator's conduction edge over the channel's valence edge was 0.68 eV off (root mean square), where 0.5 was allowed and predicting no change gives 0.70. A change of insulator was 0.69 eV off for electrons, against 0.64, and 0.87 for holes, against 0.92. Without silica, both were about twice as far off as predicting no change. Against internal photoemission, the conduction edges of insulators other than silica lay 0.5 eV too low on silicon, on average, and 0.5 eV too high on germanium. Barriers for holes were 0.7 eV too high on average, and Al₂O₃'s and HfO₂'s on silicon 0.9 to 2.3 eV too high. Nine of the alloy channels weren't compared, SiGe among them. The channel's gap, which the barrier for electrons subtracts, is unchecked, as are the density, the permittivity and the bonds.", "properties": {}}, "caveats": ["The potential feels no long-range field, and it sets where the ions near the interface end up, and so the interface's dipole. Melting eight pairs again in r²SCAN moved their mean barriers by up to 0.7 eV, and the standard errors leave that out.", "A stack has a gap if r²SCAN gives it over 0.3 eV at its one k-point. The others are averaged in, and the mean is unsound if they are the majority.", "By our own rule, a cell is partly crystallised if its cations' strongest Bragg peak is over half a perfect crystal's. Glassy ones have 0.15 to 0.4 of it, and some lie between.", "The hybrid's gaps of these glasses can miss those of real films by about 2 eV either way. Silica's is 9.9 eV against a measured 8.9 (Afanas'ev and Stesmans, 2000)."], "why_null": "On silicon, melts by this potential put the conduction edges of Al₂O₃, AlN and ZrO₂ 0.9 to 1.7 eV below those from internal photoemission, so such melts' barriers are left null where the cations are mostly Al or mostly Zr.", "against_photoemission": "This very pair wasn't compared. In the check's Al₂O₃ on Si, the insulator's conduction edge over the channel's valence edge is 1.37 eV below the median of 4 series of measurements (whose values span 0.6 eV), and the barrier for holes is 1.87 eV above the median of 6 series of measurements (whose values span 1.0 eV). Nitrogen moves the valence edge, and this design may miss by another amount.", "this_stack": {"electron_barrier_ev": null, "hole_barrier_ev": null, "r2scan_gap_at_one_k_point_ev": 0.694}, "mean_of_all_stacks": {"electron_barrier_ev": null, "hole_barrier_ev": null, "percent_with_a_gap": 60.0}, "partly_crystallised": false, "strongest_bragg_peak_of_the_cations": 0.186, "mean_atom_of_the_channel_faces": {"bonds_to_insulator_anions": 1.938, "bonds_to_insulator_cations": 0.062, "bonds_along_the_face": 0.0, "share_with_under_four_bonds": 0.062}, "largest_force_left_ev_angstrom": 0.035, "quench_ps": 14.1, "structure_from_learned_potential": {"lattice_angstrom": [[10.88, 0.0, 0.0], [0.0, 10.88, 0.0], [0.0, 0.0, 32.416]], "sites_fractional": [["Si", 0.0137, 0.0234, 0.4191], ["Si", 0.2333, 0.2255, 0.4229], ["Si", 0.982, 0.4851, 0.423], ["Si", 0.2876, 0.7634, 0.4139], ["Si", 0.4865, 0.9788, 0.4249], ["Si", 0.7813, 0.2717, 0.4218], ["Si", 0.4842, 0.4743, 0.4258], ["Si", 0.7478, 0.7404, 0.4195], ["Si", 0.1274, 0.3748, 0.3817], ["Si", 0.3793, 0.1221, 0.3817], ["Si", 0.1225, 0.8686, 0.3808], ["Si", 0.3942, 0.6185, 0.3765], ["Si", 0.6292, 0.3739, 0.3819], ["Si", 0.8775, 0.1307, 0.3762], ["Si", 0.6279, 0.8766, 0.3795], ["Si", 0.8708, 0.6156, 0.3775], ["Si", 0.005, 0.2549, 0.3357], ["Si", 0.2504, 0.9981, 0.338], ["Si", 0.9984, 0.7458, 0.3373], ["Si", 0.2511, 0.5003, 0.3375], ["Si", 0.5026, 0.2489, 0.3385], ["Si", 0.7492, 0.0031, 0.3365], ["Si", 0.5072, 0.7531, 0.3352], ["Si", 0.7452, 0.4961, 0.3358], ["Si", 0.125, 0.125, 0.2937], ["Si", 0.375, 0.375, 0.2937], ["Si", 0.125, 0.625, 0.2937], ["Si", 0.375, 0.875, 0.2937], ["Si", 0.625, 0.125, 0.2937], ["Si", 0.875, 0.375, 0.2937], ["Si", 0.625, 0.625, 0.2937], ["Si", 0.875, 0.875, 0.2937], ["Si", 0.0, 0.0, 0.2517], ["Si", 0.25, 0.25, 0.2517], ["Si", 0.0, 0.5, 0.2517], ["Si", 0.25, 0.75, 0.2517], ["Si", 0.5, 0.0, 0.2517], ["Si", 0.75, 0.25, 0.2517], ["Si", 0.5, 0.5, 0.2517], ["Si", 0.75, 0.75, 0.2517], ["Si", 0.125, 0.375, 0.2098], ["Si", 0.375, 0.125, 0.2098], ["Si", 0.125, 0.875, 0.2098], ["Si", 0.375, 0.625, 0.2098], ["Si", 0.625, 0.375, 0.2098], ["Si", 0.875, 0.125, 0.2098], ["Si", 0.625, 0.875, 0.2098], ["Si", 0.875, 0.625, 0.2098], ["Si", 0.0, 0.25, 0.1678], ["Si", 0.25, 0.0, 0.1678], ["Si", 0.0, 0.75, 0.1678], ["Si", 0.25, 0.5, 0.1678], ["Si", 0.5, 0.25, 0.1678], ["Si", 0.75, 0.0, 0.1678], ["Si", 0.5, 0.75, 0.1678], ["Si", 0.75, 0.5, 0.1678], ["Si", 0.125, 0.125, 0.1259], ["Si", 0.375, 0.375, 0.1259], ["Si", 0.125, 0.625, 0.1259], ["Si", 0.375, 0.875, 0.1259], ["Si", 0.625, 0.125, 0.1259], ["Si", 0.875, 0.375, 0.1259], ["Si", 0.625, 0.625, 0.1259], ["Si", 0.875, 0.875, 0.1259], ["Si", 0.9946, 0.0076, 0.0862], ["Si", 0.2549, 0.2511, 0.0819], ["Si", 0.9995, 0.5005, 0.0813], ["Si", 0.252, 0.7495, 0.0848], ["Si", 0.5035, 0.9997, 0.083], ["Si", 0.7496, 0.2533, 0.0818], ["Si", 0.5022, 0.5023, 0.0827], ["Si", 0.7544, 0.7437, 0.0858], ["Si", 0.133, 0.3812, 0.0388], ["Si", 0.3955, 0.1328, 0.0382], ["Si", 0.1256, 0.883, 0.0485], ["Si", 0.3814, 0.637, 0.0411], ["Si", 0.6333, 0.387, 0.0387], ["Si", 0.8803, 0.1303, 0.0408], ["Si", 0.6409, 0.8757, 0.0454], ["Si", 0.8668, 0.6241, 0.0392], ["Si", 0.0254, 0.2341, 0.9991], ["Si", 0.2193, 0.0428, 0.0125], ["Si", 0.9885, 0.7745, 0.0081], ["Si", 0.2901, 0.4869, 0.9992], ["Si", 0.5004, 0.2826, 0.9943], ["Si", 0.7844, 0.9732, 0.0018], ["Si", 0.5277, 0.7502, 0.0019], ["Si", 0.7161, 0.5354, 0.9897], ["O", 0.5686, 0.7051, 0.696], ["O", 0.5727, 0.8449, 0.5806], ["O", 0.0455, 0.5605, 0.4606], ["O", 0.016, 0.0363, 0.6181], ["Al", 0.7142, 0.9739, 0.7028], ["Al", 0.4453, 0.5244, 0.7718], ["O", 0.1066, 0.0776, 0.5395], ["O", 0.7, 0.4778, 0.7049], ["O", 0.1186, 0.2287, 0.6399], ["O", 0.199, 0.983, 0.6753], ["O", 0.5286, 0.4027, 0.7953], ["N", 0.4258, 0.6528, 0.8834], ["Al", 0.3074, 0.7658, 0.8606], ["O", 0.1755, 0.727, 0.8951], ["O", 0.56, 0.2549, 0.9503], ["O", 0.6373, 0.3022, 0.5715], ["O", 0.1867, 0.753, 0.5197], ["N", 0.1779, 0.764, 0.8177], ["Al", 0.8721, 0.0859, 0.6391], ["O", 0.5446, 0.0162, 0.4698], ["O", 0.3597, 0.2592, 0.7558], ["Al", 0.7577, 0.707, 0.8681], ["O", 0.8333, 0.1188, 0.5311], ["O", 0.57, 0.5744, 0.5528], ["Al", 0.6007, 0.9426, 0.9285], ["O", 0.6567, 0.2272, 0.7639], ["Al", 0.0974, 0.1718, 0.586], ["O", 0.6429, 0.6814, 0.4491], ["N", 0.4406, 0.8629, 0.8348], ["O", 0.4926, 0.833, 0.9576], ["Al", 0.5458, 0.7846, 0.7405], ["Al", 0.9313, 0.1816, 0.7333], ["O", 0.5679, 0.5015, 0.6334], ["O", 0.1004, 0.1851, 0.7274], ["Al", 0.5591, 0.5517, 0.6835], ["O", 0.5145, 0.6684, 0.7813], ["Al", 0.8404, 0.6282, 0.566], ["Al", 0.2581, 0.5433, 0.7055], ["N", 0.4513, 0.3699, 0.8759], ["O", 0.1366, 0.7972, 0.6021], ["N", 0.5426, 0.0583, 0.894], ["O", 0.6008, 0.0897, 0.5427], ["Al", 0.7008, 0.8667, 0.6121], ["O", 0.3426, 0.1813, 0.6826], ["Al", 0.3473, 0.364, 0.4898], ["O", 0.5433, 0.288, 0.692], ["Al", 0.5458, 0.2243, 0.8976], ["Al", 0.5424, 0.7146, 0.8345], ["O", 0.3538, 0.9767, 0.5212], ["O", 0.2216, 0.4416, 0.8781], ["Al", 0.966, 0.0314, 0.5176], ["Al", 0.5022, 0.2371, 0.7819], ["Al", 0.8204, 0.8119, 0.5003], ["O", 0.3639, 0.682, 0.5995], ["Al", 0.3589, 0.4995, 0.9024], ["O", 0.9284, 0.3596, 0.878], ["N", 0.5975, 0.6312, 0.9742], ["Al", 0.6962, 0.0781, 0.4935], ["O", 0.7955, 0.4822, 0.5855], ["O", 0.3719, 0.8769, 0.4401], ["Al", 0.6292, 0.4597, 0.5871], ["Al", 0.8572, 0.7438, 0.6607], ["O", 0.0856, 0.713, 0.9774], ["O", 0.1398, 0.5844, 0.7416], ["O", 0.8812, 0.3776, 0.438], ["Al", 0.2201, 0.6513, 0.6148], ["Al", 0.0679, 0.7008, 0.7048], ["O", 0.7767, 0.4855, 0.9473], ["Al", 0.7784, 0.8967, 0.7959], ["Al", 0.1725, 0.6029, 0.795], ["O", 0.3732, 0.3742, 0.4356], ["O", 0.4172, 0.246, 0.5209], ["O", 0.6835, 0.8873, 0.7487], ["Al", 0.2734, 0.1345, 0.5217], ["Al", 0.5043, 0.2104, 0.5633], ["O", 0.6646, 0.2712, 0.8493], ["O", 0.8358, 0.2272, 0.6142], ["O", 0.7076, 0.0046, 0.9611], ["O", 0.7216, 0.1969, 0.4596], ["O", 0.4697, 0.0914, 0.8042], ["Al", 0.1804, 0.3952, 0.5594], ["O", 0.275, 0.5477, 0.9506], ["Al", 0.4868, 0.7071, 0.5697], ["Al", 0.1873, 0.1487, 0.6805], ["O", 0.9595, 0.0165, 0.4653], ["O", 0.703, 0.9167, 0.5091], ["Al", 0.1365, 0.6311, 0.937], ["Al", 0.601, 0.6255, 0.4982], ["O", 0.8894, 0.1681, 0.7838], ["Al", 0.9007, 0.3708, 0.6021], ["Al", 0.3232, 0.8232, 0.4961], ["Al", 0.2538, 0.9228, 0.7242], ["O", 0.5859, 0.0442, 0.6857], ["O", 0.9515, 0.3051, 0.9643], ["O", 0.8527, 0.3167, 0.7144], ["O", 0.0277, 0.3255, 0.5729], ["Al", 0.056, 0.7098, 0.8563], ["O", 0.8538, 0.7996, 0.4486], ["O", 0.8049, 0.7316, 0.6083], ["O", 0.7077, 0.0266, 0.8213], ["O", 0.7566, 0.0184, 0.6074], ["O", 0.1847, 0.4876, 0.6067], ["O", 0.8918, 0.8737, 0.9881], ["O", 0.4737, 0.7669, 0.5156], ["Al", 0.7351, 0.154, 0.5735], ["O", 0.7596, 0.6732, 0.5214], ["O", 0.9109, 0.6264, 0.6965], ["N", 0.2445, 0.4711, 0.5161], ["O", 0.244, 0.2266, 0.4751], ["O", 0.9624, 0.4307, 0.65], ["O", 0.0296, 0.5256, 0.9194], ["N", 0.2221, 0.0101, 0.7743], ["N", 0.4186, 0.5008, 0.7166], ["O", 0.7465, 0.8587, 0.6663], ["Al", 0.3057, 0.3728, 0.8378], ["Al", 0.5527, 0.0015, 0.8432], ["O", 0.4734, 0.1554, 0.6112], ["Al", 0.0583, 0.4459, 0.8707], ["O", 0.1298, 0.1155, 0.4209], ["O", 0.8549, 0.0745, 0.6949], ["O", 0.406, 0.8796, 0.7419], ["Al", 0.0952, 0.9079, 0.6393], ["O", 0.9098, 0.7302, 0.873], ["O", 0.9969, 0.6318, 0.5592], ["O", 0.2069, 0.266, 0.8173], ["Al", 0.4946, 0.1513, 0.6627], ["Al", 0.0976, 0.883, 0.7851], ["Al", 0.5374, 0.9329, 0.526], ["O", 0.6536, 0.7925, 0.902], ["O", 0.9377, 0.888, 0.7895], ["O", 0.2763, 0.6906, 0.4584], ["O", 0.9452, 0.871, 0.5329], ["O", 0.2245, 0.3941, 0.6879], ["O", 0.0586, 0.5585, 0.8311], ["N", 0.1309, 0.1298, 0.9853], ["Al", 0.1745, 0.6, 0.4901], ["Al", 0.5377, 0.6994, 0.925], ["O", 0.1332, 0.82, 0.7346], ["O", 0.6977, 0.7818, 0.8236], ["O", 0.3871, 0.3799, 0.9855], ["Al", 0.3815, 0.3301, 0.7056], ["Al", 0.5944, 0.4224, 0.8471], ["Al", 0.213, 0.1814, 0.7728], ["Al", 0.3761, 0.9566, 0.7922], ["Al", 0.6829, 0.3181, 0.719], ["Al", 0.7518, 0.1824, 0.8102], ["O", 0.9984, 0.8159, 0.6691], ["O", 0.5141, 0.5017, 0.4753], ["O", 0.6531, 0.5755, 0.8555], ["O", 0.2378, 0.2385, 0.567], ["Al", 0.862, 0.4693, 0.6929], ["O", 0.3079, 0.51, 0.802], ["Al", 0.1236, 0.3909, 0.6457], ["Al", 0.0636, 0.7749, 0.5528], ["Al", 0.9073, 0.4116, 0.9286], ["O", 0.1926, 0.65, 0.67]]}, "structure_after_r2scan": {"lattice_angstrom": [[10.88, 0.0, 0.0], [0.0, 10.88, 0.0], [0.0, 0.0, 32.416]], "sites_fractional": [["Si", 0.0104, 0.022, 0.4173], ["Si", 0.2284, 0.2236, 0.4212], ["Si", 0.9774, 0.482, 0.4216], ["Si", 0.281, 0.7638, 0.4116], ["Si", 0.4804, 0.9782, 0.4223], ["Si", 0.7776, 0.2705, 0.4202], ["Si", 0.4777, 0.4749, 0.4232], ["Si", 0.7411, 0.7355, 0.4177], ["Si", 0.1238, 0.3734, 0.3813], ["Si", 0.3757, 0.1228, 0.3805], ["Si", 0.1167, 0.8673, 0.3796], ["Si", 0.3899, 0.6197, 0.3753], ["Si", 0.626, 0.3738, 0.3814], ["Si", 0.8748, 0.1303, 0.3754], ["Si", 0.6248, 0.8756, 0.379], ["Si", 0.868, 0.6137, 0.3768], ["Si", 0.0033, 0.2536, 0.3351], ["Si", 0.2481, 0.9964, 0.3372], ["Si", 0.9953, 0.7435, 0.3363], ["Si", 0.2484, 0.4982, 0.337], ["Si", 0.501, 0.2483, 0.3377], ["Si", 0.7479, 0.0015, 0.336], ["Si", 0.506, 0.7522, 0.3344], ["Si", 0.7437, 0.4945, 0.3351], ["Si", 0.125, 0.125, 0.2937], ["Si", 0.375, 0.375, 0.2937], ["Si", 0.125, 0.625, 0.2937], ["Si", 0.375, 0.875, 0.2937], ["Si", 0.625, 0.125, 0.2937], ["Si", 0.875, 0.375, 0.2937], ["Si", 0.625, 0.625, 0.2937], ["Si", 0.875, 0.875, 0.2937], ["Si", 0.0, 0.0, 0.2517], ["Si", 0.25, 0.25, 0.2517], ["Si", 0.0, 0.5, 0.2517], ["Si", 0.25, 0.75, 0.2517], ["Si", 0.5, 0.0, 0.2517], ["Si", 0.75, 0.25, 0.2517], ["Si", 0.5, 0.5, 0.2517], ["Si", 0.75, 0.75, 0.2517], ["Si", 0.125, 0.375, 0.2098], ["Si", 0.375, 0.125, 0.2098], ["Si", 0.125, 0.875, 0.2098], ["Si", 0.375, 0.625, 0.2098], ["Si", 0.625, 0.375, 0.2098], ["Si", 0.875, 0.125, 0.2098], ["Si", 0.625, 0.875, 0.2098], ["Si", 0.875, 0.625, 0.2098], ["Si", 0.0, 0.25, 0.1678], ["Si", 0.25, 0.0, 0.1678], ["Si", 0.0, 0.75, 0.1678], ["Si", 0.25, 0.5, 0.1678], ["Si", 0.5, 0.25, 0.1678], ["Si", 0.75, 0.0, 0.1678], ["Si", 0.5, 0.75, 0.1678], ["Si", 0.75, 0.5, 0.1678], ["Si", 0.125, 0.125, 0.1259], ["Si", 0.375, 0.375, 0.1259], ["Si", 0.125, 0.625, 0.1259], ["Si", 0.375, 0.875, 0.1259], ["Si", 0.625, 0.125, 0.1259], ["Si", 0.875, 0.375, 0.1259], ["Si", 0.625, 0.625, 0.1259], ["Si", 0.875, 0.875, 0.1259], ["Si", 0.9925, 0.0086, 0.0858], ["Si", 0.2521, 0.2522, 0.082], ["Si", 0.9968, 0.5013, 0.0811], ["Si", 0.2491, 0.751, 0.0849], ["Si", 0.5011, 0.0008, 0.0831], ["Si", 0.7484, 0.2529, 0.0815], ["Si", 0.4999, 0.5033, 0.0826], ["Si", 0.7517, 0.745, 0.0854], ["Si", 0.1261, 0.3778, 0.0386], ["Si", 0.3879, 0.1305, 0.0383], ["Si", 0.121, 0.8808, 0.0478], ["Si", 0.3743, 0.6354, 0.0407], ["Si", 0.6276, 0.3847, 0.0381], ["Si", 0.8744, 0.1276, 0.0394], ["Si", 0.6341, 0.8745, 0.0448], ["Si", 0.8608, 0.6223, 0.0385], ["Si", 0.0208, 0.2298, 0.9978], ["Si", 0.2126, 0.0403, 0.0112], ["Si", 0.981, 0.7742, 0.0081], ["Si", 0.282, 0.483, 0.9996], ["Si", 0.4906, 0.28, 0.9952], ["Si", 0.7763, 0.9698, 0.0007], ["Si", 0.5208, 0.746, 0.002], ["Si", 0.7081, 0.5315, 0.9894], ["O", 0.5524, 0.697, 0.6949], ["O", 0.5604, 0.8432, 0.5786], ["O", 0.0382, 0.5581, 0.4597], ["O", 0.003, 0.0303, 0.6163], ["Al", 0.6976, 0.9665, 0.7008], ["Al", 0.4284, 0.5163, 0.7705], ["O", 0.0975, 0.0763, 0.5373], ["O", 0.6852, 0.4694, 0.7031], ["O", 0.106, 0.223, 0.6372], ["O", 0.1839, 0.9757, 0.6739], ["O", 0.5068, 0.3926, 0.7947], ["N", 0.4103, 0.6448, 0.8824], ["Al", 0.29, 0.7563, 0.8598], ["O", 0.1597, 0.7169, 0.8935], ["O", 0.5477, 0.2471, 0.9506], ["O", 0.6299, 0.2996, 0.5696], ["O", 0.1787, 0.7527, 0.5181], ["N", 0.1589, 0.7555, 0.8163], ["Al", 0.8596, 0.081, 0.637], ["O", 0.5371, 0.0154, 0.4677], ["O", 0.3439, 0.2474, 0.7526], ["Al", 0.7393, 0.6993, 0.866], ["O", 0.8248, 0.1151, 0.5292], ["O", 0.5593, 0.5727, 0.5508], ["Al", 0.5858, 0.9376, 0.9286], ["O", 0.6386, 0.2207, 0.7621], ["Al", 0.0878, 0.1707, 0.583], ["O", 0.6363, 0.6718, 0.4469], ["N", 0.4208, 0.8547, 0.8335], ["O", 0.4807, 0.828, 0.9573], ["Al", 0.529, 0.7765, 0.7393], ["Al", 0.9155, 0.174, 0.7316], ["O", 0.5582, 0.4966, 0.6315], ["O", 0.0844, 0.1773, 0.7252], ["Al", 0.5446, 0.5441, 0.6818], ["O", 0.4952, 0.6613, 0.7801], ["Al", 0.831, 0.6254, 0.564], ["Al", 0.2432, 0.5358, 0.7039], ["N", 0.4357, 0.3611, 0.8756], ["O", 0.1278, 0.7935, 0.6004], ["N", 0.525, 0.051, 0.8933], ["O", 0.5921, 0.0879, 0.5403], ["Al", 0.6881, 0.8631, 0.6099], ["O", 0.3268, 0.1758, 0.6787], ["Al", 0.3461, 0.3692, 0.4874], ["O", 0.5278, 0.2813, 0.6899], ["Al", 0.5262, 0.2163, 0.8988], ["Al", 0.5241, 0.7065, 0.8341], ["O", 0.3454, 0.9777, 0.5187], ["O", 0.207, 0.4336, 0.8772], ["Al", 0.9576, 0.0286, 0.5154], ["Al", 0.4842, 0.2283, 0.7802], ["Al", 0.8107, 0.8094, 0.4986], ["O", 0.3546, 0.6794, 0.5984], ["Al", 0.3435, 0.4904, 0.903], ["O", 0.9142, 0.3518, 0.8769], ["N", 0.59, 0.6287, 0.9732], ["Al", 0.6884, 0.0756, 0.4909], ["O", 0.785, 0.4799, 0.5833], ["O", 0.3646, 0.8775, 0.4378], ["Al", 0.6187, 0.4573, 0.5848], ["Al", 0.842, 0.7374, 0.6587], ["O", 0.0722, 0.7118, 0.9754], ["O", 0.1251, 0.5777, 0.7399], ["O", 0.8774, 0.3752, 0.4374], ["Al", 0.2103, 0.6474, 0.6131], ["Al", 0.0529, 0.6926, 0.7024], ["O", 0.765, 0.4796, 0.9464], ["Al", 0.7596, 0.8884, 0.7941], ["Al", 0.1559, 0.5947, 0.7936], ["O", 0.365, 0.3759, 0.4326], ["O", 0.4107, 0.2491, 0.5193], ["O", 0.6655, 0.8798, 0.7466], ["Al", 0.2671, 0.1368, 0.519], ["Al", 0.4967, 0.2086, 0.561], ["O", 0.6494, 0.2635, 0.8469], ["O", 0.8257, 0.2227, 0.6119], ["O", 0.6992, 0.9966, 0.9591], ["O", 0.7165, 0.1953, 0.4579], ["O", 0.4514, 0.0831, 0.8028], ["Al", 0.1715, 0.3948, 0.5566], ["O", 0.2593, 0.5404, 0.9502], ["Al", 0.4751, 0.7056, 0.5673], ["Al", 0.1716, 0.142, 0.6781], ["O", 0.9521, 0.0128, 0.4632], ["O", 0.6937, 0.9142, 0.5071], ["Al", 0.1215, 0.6244, 0.9367], ["Al", 0.5921, 0.6212, 0.4961], ["O", 0.8716, 0.1626, 0.7819], ["Al", 0.8885, 0.3669, 0.5994], ["Al", 0.314, 0.8234, 0.4937], ["Al", 0.2366, 0.9138, 0.7227], ["O", 0.5703, 0.0372, 0.6832], ["O", 0.9462, 0.2998, 0.9626], ["O", 0.8367, 0.3086, 0.7124], ["O", 0.0182, 0.3253, 0.5711], ["Al", 0.039, 0.6982, 0.8555], ["O", 0.8452, 0.7952, 0.4475], ["O", 0.7909, 0.727, 0.6062], ["O", 0.6882, 0.0182, 0.8191], ["O", 0.7441, 0.0143, 0.6055], ["O", 0.1746, 0.484, 0.6049], ["O", 0.8855, 0.8728, 0.9871], ["O", 0.4637, 0.7662, 0.5133], ["Al", 0.7257, 0.1494, 0.5711], ["O", 0.7496, 0.6708, 0.5198], ["O", 0.8962, 0.6181, 0.694], ["N", 0.2395, 0.4724, 0.5144], ["O", 0.2395, 0.2296, 0.4733], ["O", 0.9488, 0.4236, 0.6481], ["O", 0.014, 0.5219, 0.9172], ["N", 0.2044, 0.001, 0.7725], ["N", 0.4035, 0.492, 0.715], ["O", 0.7323, 0.8528, 0.6642], ["Al", 0.2921, 0.3652, 0.8374], ["Al", 0.5341, 0.9932, 0.8426], ["O", 0.4641, 0.1527, 0.6086], ["Al", 0.0437, 0.4379, 0.87], ["O", 0.1304, 0.1082, 0.4219], ["O", 0.839, 0.0681, 0.6928], ["O", 0.3887, 0.8713, 0.7405], ["Al", 0.0809, 0.9019, 0.6373], ["O", 0.8914, 0.7238, 0.8691], ["O", 0.9877, 0.6296, 0.5582], ["O", 0.1961, 0.2575, 0.8157], ["Al", 0.4798, 0.145, 0.6602], ["Al", 0.0788, 0.8738, 0.7834], ["Al", 0.5282, 0.9323, 0.523], ["O", 0.634, 0.7861, 0.8988], ["O", 0.9186, 0.8813, 0.7864], ["O", 0.2678, 0.6921, 0.4564], ["O", 0.9363, 0.8681, 0.5311], ["O", 0.2086, 0.3877, 0.6857], ["O", 0.043, 0.5475, 0.8292], ["N", 0.1283, 0.1286, 0.9828], ["Al", 0.168, 0.5996, 0.488], ["Al", 0.5226, 0.6938, 0.9247], ["O", 0.1152, 0.8122, 0.7326], ["O", 0.6788, 0.7728, 0.8211], ["O", 0.3805, 0.3796, 0.9836], ["Al", 0.3654, 0.3219, 0.7032], ["Al", 0.5776, 0.4127, 0.8462], ["Al", 0.1978, 0.1725, 0.7711], ["Al", 0.3578, 0.9482, 0.7909], ["Al", 0.6668, 0.31, 0.7172], ["Al", 0.7342, 0.174, 0.8086], ["O", 0.9843, 0.8074, 0.6664], ["O", 0.5013, 0.4977, 0.4742], ["O", 0.6359, 0.5666, 0.853], ["O", 0.2282, 0.238, 0.5646], ["Al", 0.8468, 0.461, 0.6907], ["O", 0.2912, 0.5027, 0.8007], ["Al", 0.1101, 0.3855, 0.6427], ["Al", 0.0548, 0.7723, 0.5509], ["Al", 0.8942, 0.4043, 0.9278], ["O", 0.1793, 0.6431, 0.6681]]}, "definitions": "The barrier for holes is the channel's valence edge less the insulator's, and that for electrons is the insulator's conduction edge less the channel's. By our own rule, the glass's valence edge passes over one filled level for every 20 anions, which in oxides usually puts it 0.2 to 0.7 eV under the highest, and with nitrogen can put it further. Its conduction edge passes over up to as many empty levels that are spread over fewer than ten atoms.", "run_times": ["r²SCAN and HSE06 on the channel's crystal in our DFT code (8 atoms): 26 s on 16 vCPUs (Intel Xeon).", "melt, quench and vibrations of the glass with PET-MAD, 6 runs (124 atoms): 1,336 to 3,092 s each on 4 vCPUs (AMD EPYC, Intel Xeon).", "r²SCAN relaxation of the glass in our DFT code, 6 runs (124 atoms): 96 to 401 s each on 16 vCPUs (AMD EPYC, Intel Xeon).", "levels of the glass in our DFT code, once with HSE06 and twice with dielectric-dependent PBE0, 6 runs (124 atoms): 102 to 258 s each on 16 vCPUs (AMD EPYC, Intel Xeon).", "melt and quench of the insulator on the channel with PET-MAD, 10 runs (244 atoms): 750 to 1,650 s each on 16 vCPUs (AMD EPYC, Intel Xeon).", "r²SCAN relaxation of the stack in our DFT code, 10 runs (244 atoms): 73 to 228 s each on 16 vCPUs (AMD EPYC, Intel Xeon)."]}